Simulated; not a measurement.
{"fragment": "cyclo[CH2CH2CH2CHCH]", "formula": "C5H8", "face": "CsCl-type RuSi(110)", "about": "Part of a network of reactions for the thermal atomic layer deposition of RuSi on itself. The slab was cut from the crystal at rev-vdW-DF2's lattice (a = 2.931 Å), and is 6.3 Å thick, with its lowest 50% of atoms held and Ru and Si outermost. In rev-vdW-DF2 it had the lowest surface energy of 8 endings of 5 low-index faces that aren't polar, each in its smallest cell, at chemical potentials midway between those of the film's equilibria with its two neighbouring solids. In rev-vdW-DF2's tests of this slab with Cl, CO and an adatom, a finer k-mesh than the energies' moved an energy of adsorption by up to 0.03 eV (1.5%), a wider cell (where the site was the same) by 0.02 eV (1.1%), and more held layers by 0.04 eV (2.2%), where the percentages are of those energies' mean size. The film is taken to be this form of the crystal, though it may grow in another, or be amorphous.", "method": "Plane-wave PAW DFT. rev-vdW-DF2 made the structures and vibrations, from starts that learned potentials proposed, and r²SCAN+rVV10, optB88-vdW and RPBE are single points on those structures. optB88-vdW is close kin to rev-vdW-DF2, so their agreement shows little, and RPBE has no dispersion, so it binds large fragments too weakly. A star marks what is adsorbed. Each fragment is alone in its cell on a clean face, where a film that grows is crowded and rough. Energies are electronic, with no zero-point energy unless they say so. The slab is Ru32Si32, with its lowest 32 atoms held, in a cell of 0.97 nm² by 22.5 Å, with a dipole correction. Its k-mesh is 2×2 shifted for structures and 3×3 for energies, which are extrapolated from a Gaussian smearing of 0.2 eV. Each energy had a search for lower electronic states. rev-vdW-DF2's also tested for a magnet, and the other methods have spin only where it found one. Free molecules and solids were relaxed in rev-vdW-DF2 too, in cells and meshes of their own, and each method has one cutoff for them and the slab. Atoms count as bonded within 1.22 times the sum of their covalent radii plus 0.1 Å, and hollows of different stacking aren't told apart. Wavenumbers are with the slab held still, so by the reduced mass the stretch of a bond to one of its atoms is too low, by up to about half where that atom is much the lighter.", "search": "The learned potential PET-MAD relaxed 112 starts, which were made by docking it at random sites. It then tried 96 changes to the lowest. Another learned potential relaxed 144 more starts. DFT relaxed 3 of the proposed structures.", "known_errors": ["Against 9 binding energies of H, O and small molecules on Ru, Rh and Ir, derived from measurements, the mean absolute error was 0.33 eV (29% of the mean size) in rev-vdW-DF2, 0.49 (43%) in r²SCAN+rVV10, 0.33 (29%) in optB88-vdW and 0.29 (25%) in RPBE. In rev-vdW-DF2, all of them were too strong. RPBE's error is mostly that of NH₃ and two alkanes, which it binds too weakly or not at all. In rev-vdW-DF2, 7 differences between them of over 0.2 eV (0.61 on average) were 25% off, and 100% had the right sign. So rev-vdW-DF2 missed our pass mark (0.2 eV and 25%, with differences under 50% off and 85% right in sign). Trends between faces are barely tested. No measured case had a halogen, a precursor or a large ligand, or was on Mo or a compound.", "A random 75 early fragments were searched again, about three times as hard and from another seed. In rev-vdW-DF2 that found a state over 0.1 eV lower (3% of a mean formation energy) in 6 of them, by at most 0.8 eV. The larger ones among them had had about 50 to 65 starts on PET-MAD, where later ones have 112."], "adsorption_energy_eV": {"reaction": "cyclo[CH2CH2CH2CHCH](g) → cyclo[CH2CH2CH2CHCH]*", "rev-vdW-DF2": -1.06, "r²SCAN+rVV10": -1.17, "optB88-vdW": -1.02, "RPBE": 0.12, "range": "1.29 eV, 153% of their mean size (0.15 eV without RPBE)", "signs": "differ, but only by RPBE's"}, "formation_energy_eV": {"reaction": "5 CH4(g) → cyclo[CH2CH2CH2CHCH]* + 6 H2(g)", "rev-vdW-DF2": 3.75, "r²SCAN+rVV10": 4.25, "optB88-vdW": 3.78, "RPBE": 5.49, "range": "1.74 eV, 40% of their mean size (0.50 eV without RPBE)", "signs": "agree"}, "desorption": {"about": "Whole, by detailed balance with an ideal gas, assuming that every collision sticks with no barrier, on 15 sites a nm². It may react sooner. The adsorbate's atoms vibrate harmonically on a rigid slab, with imaginary modes and those under 50 cm⁻¹ raised to that, which understates the entropy of what is loosely bound.", "°C": [200, 300, 400], "rev-vdW-DF2_zero_point_change_on_adsorbing_eV": 0.01, "free_energy_of_adsorption_at_10_Pa_eV": {"rev-vdW-DF2": [0.28, 0.56, 0.83], "r²SCAN+rVV10": [0.17, 0.44, 0.71], "optB88-vdW": [0.32, 0.6, 0.87]}, "log10_rate_constant_per_s": {"rev-vdW-DF2": [7.0, 8.8, 10.1], "r²SCAN+rVV10": [5.8, 7.8, 9.3], "optB88-vdW": [7.4, 9.2, 10.4], "range": [1.6, 1.4, 1.1]}, "unbound_at_this_structure_or_too_weakly_bound_for_a_rate_in": ["RPBE"]}, "in_rev-vdW-DF2": {"bonded": "C to 1 Ru (×2)", "bonds_to_the_slab_Å": {"C1–Ru(s)": [2.34], "C3–Ru(s)": [2.34]}, "own_bonds_Å": {"C1–C3": 1.41, "C3–C5": 1.52, "C5–C8": 1.53, "C1–C11": 1.52, "C8–C11": 1.53}, "bader_charge_e": -0.08, "bader_charges_e": {"C1": -0.12, "C3": -0.12, "C5": 0.04, "C8": 0.03, "C11": 0.04}, "work_function_eV": {"clean": 5.14, "with_it": 4.26}, "d_band_centre_of_the_bonded_atoms_when_clean_eV": -1.33, "largest_move_of_a_slab_atom_Å": 0.23, "wavenumbers_cm-1": "61 81 86 162 234 252 336 449 578 711 810 823 840 884 899 932 973 996 1025 1074 1081 1150 1184 1226 1254 1256 1296 1382 1396 1418 1435 2651 2896 2899 2949 2950 3002 3055 3069", "poses_and_their_eV_above_it_on_the_structures_mesh": [["C to 1 Ru (×2)", 0.0], ["C to 1 Ru (×2)", 0.03]], "structure_Å": "C1 0.00 0.00 2.31; H2 1.01 0.41 2.41; C3 -1.13 0.84 2.31; H4 -1.04 1.92 2.41; C5 -2.28 0.14 3.02; H6 -2.29 0.52 4.06; H7 -3.28 0.32 2.61; C8 -1.87 -1.34 3.02; H9 -2.22 -1.83 2.07; H10 -2.30 -1.93 3.84; C11 -0.33 -1.30 3.03; H12 0.03 -1.19 4.07; H13 0.14 -2.20 2.62; Ru(s) -0.63 0.35 0.08"}, "run_times": ["a search for a fragment's poses with the learned potential PET-MAD (77 atoms): 442 s on 16 vCPUs (AMD EPYC).", "relaxations with a learned potential, and not DFT (77 atoms): 17 s on one shared H100.", "rev-vdW-DF2 relaxation of a slab, 4 runs (64 to 77 atoms): 22 to 72 s each on 16 vCPUs (AMD EPYC).", "rev-vdW-DF2 single point on a slab, with a search for lower electronic states, 3 runs (64 to 77 atoms): 13 to 232 s each on 16 vCPUs (AMD EPYC, Intel Xeon).", "r²SCAN+rVV10 single point on a slab, with a search for lower electronic states, 2 runs (64 to 77 atoms): 57 to 322 s each on 16 vCPUs (AMD EPYC, Intel Xeon).", "optB88-vdW single point on a slab, with a search for lower electronic states, 2 runs (64 to 77 atoms): 25 to 59 s each on 16 vCPUs (AMD EPYC).", "RPBE single point on a slab, with a search for lower electronic states, 2 runs (64 to 77 atoms): 15 to 91 s each on 16 vCPUs (AMD EPYC).", "rev-vdW-DF2 force constants of an adsorbate by finite differences in the DFT code, 3 runs (77 atoms): 266 to 773 s each on 16 vCPUs (AMD EPYC, Intel Xeon)."]}